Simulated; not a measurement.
{"formula": "Ir3B2", "space_group": "Fdd2", "property": "electric field gradients and quadrupole couplings", "method": {"name": "r²SCAN", "program": "dft", "known_error": "These runs use's own PAW data, which differ from the ground state's."}, "notes": ["The gradients are for atoms at rest. Vzz is the tensor's principal value of largest size. A coupling is the size of eQVzz/h, for the isotope's tabulated quadrupole moment Q (Stone, IAEA, INDC(NDS)-0833, 2021). A site's number counts its element's sites in the structure's order.", "Spin–orbit coupling is left out, which can move the gradients at and beside Ir. In our tests it moved some heavy elements' by next to nothing, and Bi's in Bi₂Se₃ by over half."], "caution": "Some of these results are doubtful; see the notes after them.", "structure": {"cell": {"a": 10.112, "b": 12.085, "c": 3.888}, "sites": [["Ir", "8a", 0, 0, 0], ["Ir", "16b", 0.0063, 0.1674, 0.4934], ["B", "16b", 0.0852, 0.3304, 0.4964]], "relaxed_in": "r²SCAN", "starting_structure": "a calculated one from the Alexandria database"}, "values": {"sites": {"Ir1": {"Vzz_1e21_V_per_m2": -14.6, "asymmetry": 0.32, "Vzz_axis": "at 57° to its shortest bond (to B)", "isotope": "191Ir", "quadrupole_coupling_size_MHz": 288, "highest_NQR_line_MHz": 146}, "Ir2": {"Vzz_1e21_V_per_m2": 14.8, "asymmetry": 0.58, "Vzz_axis": "at 61° to its shortest bond (to B)", "isotope": "191Ir", "quadrupole_coupling_size_MHz": 293, "highest_NQR_line_MHz": 155}, "B": {"Vzz_1e21_V_per_m2": -0.31, "asymmetry": 0.85, "isotope": "11B", "quadrupole_coupling_size_MHz": 0.3, "highest_NQR_line_MHz": 0.167}}}, "ground_state": {"method": "r²SCAN", "program": "dft", "energy_above_hull_meV_per_atom": 31, "magnetic_order": "none"}, "notes_on_the_results": {"notes": ["By Löwdin's projections in the DFT code, Ir1's d orbitals hold 7.86 electrons, and dxy + dx²−y² − (dxz + dyz)/2 − dz² is +0.12, with z along the axis of Vzz; Ir2's d orbitals hold 7.80 electrons, and dxy + dx²−y² − (dxz + dyz)/2 − dz² is −0.07, with z along the axis of Vzz. These counts move charge from anions to cations, so they compare only between sites with like neighbours, and to about 0.03 electron. A positive imbalance makes Vzz more positive, but uneven p orbitals, which aren't counted, often outweigh it.", "The gradient at Ir1 and Ir2 is less sure than the known error says.", "At B, a coarser mesh of k-points may change the gradient by up to a quarter, or by 0.04 × 10²¹ V/m² where it is small.", "Where the asymmetry is near 1, Vzz's sign and axis say little.", "The remaining notes are on the crystal's structure and ground state.", "Another structure of this formula, one built by analogy with a form of RhIr₅B₄, in space group Imma, lies 30 meV per atom below the crystal."]}, "run_times": {"this_property": ["r²SCAN single point with electric field gradients (10 atoms, 3,600 k-points): 95 s on 4 vCPUs (Intel Xeon).", "r²SCAN single point with electric field gradients on a coarser k-mesh as a check (10 atoms, 1,920 k-points): 2.1 min on 4 vCPUs (Intel Xeon).", "r²SCAN single point (10 atoms, 900 k-points): 29 s on 4 vCPUs (AMD EPYC).", "Together these used 17 vCPU-minutes."]}}